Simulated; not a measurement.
{"formula": "In2SbP", "space_group": "Cm", "property": "relaxed structure and formation energy", "method": {"name": "r²SCAN+rVV10", "program": "dft"}, "notes": ["A learned potential took the relaxation's first steps, and DFT finished it. No distortion of lower symmetry was looked for, except any that an order of spins or orbitals brings, so the crystal may be unstable against one.", "The values with spin–orbit coupling rest on a further run, with no atom moved. All the others leave it out.", "The hull is built from a list of measured and predicted phases of these elements, in the same method. Most of those were relaxed by a learned potential and then loosely by DFT, which in a few left the potential's cell as it was.", "A label such as In1 counts that element's sites, in the structure's order.", "The formation energy is relative to fcc In, rhombohedral Sb and black P (measured enthalpies usually start from red P or else from white P, which lies higher).", "Our list of phases has no other structure of this formula, so none was compared.", "Its two gaps alone don't show whether spin–orbit coupling has inverted the bands."], "caution": "Some of these results are doubtful; see the notes after them.", "structure": {"cell": {"a": 14.506, "b": 4.379, "c": 7.604, "beta": 100.09}, "sites": [["In", "2a", 0, 0, 0], ["In", "2a", 0.231, 0, 0.7496], ["In", "2a", 0.4771, 0, 0.4551], ["In", "2a", 0.7456, 0, 0.2123], ["Sb", "2a", 0.4272, 0, 0.7959], ["Sb", "2a", 0.6729, 0, 0.5327], ["P", "2a", 0.1799, 0, 0.0533], ["P", "2a", 0.9248, 0, 0.2823]], "relaxed_in": "r²SCAN+rVV10", "before_relaxation": {"source": "a calculated one from the Alexandria database", "space_group": "Cm", "cell": {"a": 14.707, "b": 4.436, "c": 7.715, "beta": 100.07}, "sites": [["In", "2a", 0, 0, 0], ["In", "2a", 0.2312, 0, 0.7504], ["In", "2a", 0.4773, 0, 0.4544], ["In", "2a", 0.7459, 0, 0.2121], ["Sb", "2a", 0.4272, 0, 0.7953], ["Sb", "2a", 0.6731, 0, 0.5328], ["P", "2a", 0.1798, 0, 0.053], ["P", "2a", 0.9249, 0, 0.2817]]}}, "values": {"formation_energy_eV_per_atom": -0.244, "energy_above_hull_meV_per_atom": 33, "cohesive_energy_eV_per_atom": 3.15, "band_gap_eV": 0.22, "gap_is_direct": true, "least_direct_gap_eV": 0.22, "density_g_per_cm3": 5.34, "volume_Å3_per_atom": 29.72, "magnetic_order": "none", "formation_energy_with_spin_orbit_eV_per_atom": -0.245, "band_gap_with_spin_orbit_eV": 0.14, "least_direct_gap_with_spin_orbit_eV": 0.14, "dimensions_of_bonding": 3, "is_polar": true, "nearest_neighbours_Å": {"In–P": 2.55, "In–Sb": 2.78}, "neighbours": {"In1 and In3": "2 P at 2.57 to 2.60 Å and 2 Sb at 2.78 to 2.81 Å [InP₂Sb₂ tetrahedron, angles 103 to 116°]", "In2": "1 P at 2.55 Å and 3 Sb (2 at 2.78 and 1 at 2.80 Å) [InPSb₃ tetrahedron, angles 104 to 116°]", "In4": "3 P (1 at 2.56 and 2 at 2.60 Å) and 1 Sb at 2.82 Å [InP₃Sb tetrahedron, angles 104 to 115°]", "Sb1 and Sb2": "4 In at 2.78 to 2.82 Å [tetrahedron, angles 104 to 113°]", "P1 and P2": "4 In at 2.55 to 2.60 Å [PIn₄ tetrahedron, angles 106 to 115°]"}, "lowest_mixture_of_other_formulas": [{"formula": "InP", "space_group": "F-43m", "share_of_atoms": 0.5, "formation_energy_eV_per_atom": -0.353, "structure_is_from": "the Materials Project"}, {"formula": "InSb", "space_group": "F-43m", "share_of_atoms": 0.5, "formation_energy_eV_per_atom": -0.201, "structure_is_from": "the Materials Project"}], "energy_above_that_mixture_meV_per_atom": 33}, "notes_on_the_results": {"notes": ["With a gap as narrow as this crystal's, r²SCAN+rVV10 can put the wrong valley lowest, as it does in Ge.", "Through their 2 P, In1 and In3 each share corners with 6 In (In–P–In 107 to 115°). Through its 1 P, In2 shares corners with 3 In (In–P–In 106 to 108°). Through its 3 P, In4 shares corners with 9 In (In–P–In 106 to 115°). That count leaves out Sb.", "No moments survive from a start with parallel spins.", "The band gap is direct, at Γ.", "In r²SCAN+rVV10, a gap as narrow as this crystal's is often half the real one, or less."], "on_the_method": {"known_error": "On compounds with a large volume per atom in our tests, it missed measured formation enthalpies by 0.06 eV per atom and volumes by 1.7% on average. Its competing phases and elements may have used any of our builds. Put on one zero, their energies agreed within 0.13 meV per atom in nine of ten, but about one magnetic run in fifty ended in another state."}}, "run_times": {"relaxation_and_ground_state": ["The learned potential PET-MAD, first guess at the structure, which DFT may not use (8 atoms): 11 s on 4 vCPUs (AMD EPYC).", "r²SCAN+rVV10 single point, 5 runs (8 atoms): from 9 s (60 k-points, light settings) to 19 s (160 k-points) on 4 vCPUs (AMD EPYC), summing to 72 s.", "r²SCAN+rVV10 relaxation (8 atoms, 80 k-points, 5 steps): 10 s on 16 vCPUs (AMD EPYC).", "r²SCAN+rVV10 single point with band energies (8 atoms, 96 k-points, bands at 141 k-points): 12 s on 16 vCPUs (AMD EPYC).", "r²SCAN+rVV10 single point with band energies, 3 runs (8 atoms, 96 k-points): from 14 s to 16 s (both of those: bands at 16 k-points) on 4 vCPUs (AMD EPYC), summing to 44 s.", "r²SCAN+rVV10+SOC single point with band energies, 2 runs (8 atoms, 60 k-points): 12 s (bands at 10 k-points) and 14 s (with a search for the band edges over many further k-points) on 16 vCPUs (AMD EPYC).", "Together these used 21 vCPU-minutes."]}}